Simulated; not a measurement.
{"formula": "MnB", "space_group": "Cmcm", "property": "vacancy", "of": {"defect": "B vacancy", "charge": 0}, "method": {"name": "r²SCAN supercell, relaxed in a fixed cell", "program": "dft", "known_error": "In 25 pure metals the vacancy's energy was 0.3 eV from the measured one on average and up to 1.1 eV off; no alloy or metallic compound was checked, and of magnetic compounds only two oxides, whose O vacancies were 0.3 and 0.9 eV too high."}, "notes": ["It is in a ferromagnetic supercell of 96 atoms that repeats every 9.7 Å.", "In the compound the chemical potential of B is at most its element's, and wherever it is lower, the vacancy costs less by as much.", "The remaining notes are on the crystal's structure and ground state.", "r²SCAN can give a metal moments that are too large, or that the real one lacks, and can choose the wrong order."], "values": {"formation_energy_with_its_atom_put_in_its_element_eV": 2.19, "the_same_with_no_atom_moved_eV": 2.26, "element_as": "α-rhombohedral B (space group R-3m)", "change_of_net_moment_muB": 0.9}, "structure": {"cell": {"a": 2.972, "b": 7.625, "c": 2.945}, "sites": [["Mn", "4c", 0, 0.1441, 0.25], ["B", "4c", 0, 0.4316, 0.25]], "relaxed_in": "r²SCAN", "starting_structure": "a calculated one from the Materials Cloud three-dimensional crystals database, as copied in the data set Massive Atomic Diversity"}, "ground_state": {"method": "r²SCAN", "program": "dft", "energy_above_hull_meV_per_atom": 11, "magnetic_order": "ferromagnetic"}, "notes_on_the_results": {"notes": ["Relaxing moves the nearest atoms: 2 B by 0.02 Å outwards on average.", "A learned potential (PET-OMat) gave DFT its first guess, and found no other low minimum by pushing the atoms around this vacancy.", "The remaining notes are on the crystal's structure and ground state.", "The crystal lies 11 meV per atom above another structure of this formula, a measured one (COD 4003013) in space group Pnma."]}, "run_times": {"this_property": ["The learned potential PET-OMat, relaxations of a supercell with a vacancy (95 atoms, 1 defect position): 36 s on 16 vCPUs (AMD EPYC).", "r²SCAN relaxation in a fixed cell, 2 runs (3×3×3 k-mesh, spin-polarised, 4 steps): 2.1 min (96 atoms) and 2.6 min (95 atoms) on 16 vCPUs (AMD EPYC).", "r²SCAN single point, 3 runs (spin-polarised): from 39 s (4 atoms, 4,608 k-points) to 6.8 min (95 atoms, 192 k-points) on 16 vCPUs (AMD EPYC), summing to 9.4 min.", "r²SCAN single point (4 atoms, 648 k-points, spin-polarised): 8 s on 4 vCPUs (AMD EPYC).", "Together these used 3.9 vCPU-hours.", "Its runs, timed or not, include those on the perfect crystal, but not any shared ones behind its element's energy."]}}